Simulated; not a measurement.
{"step": "Rh(C2H4)2(Cp)* + H* → Rh(C2H4)2* + CpH*", "covered_by": "H*, 8 in the cell, or 5.1 a nm²", "abbreviations": {"CpH": "cyclopentadiene, C5H6", "Cp": "cyclopentadienyl, C5H5"}, "face": "Rh(111)", "about": "Part of a network of reactions for the thermal atomic layer deposition of Rh on itself. The slab was cut from the crystal at rev-vdW-DF2's lattice (a = 3.811 Å), and is 6.6 Å thick, with its lowest 50% of atoms held. In rev-vdW-DF2's tests of this slab with Cl, CO and an adatom, a finer k-mesh than the energies' moved an energy of adsorption by up to 0.01 eV (0.6%), a wider cell (where the site was the same) by 0.04 eV (2.1%), and more held layers by 0.06 eV (3.0%), where the percentages are of those energies' mean size. The clean slab has no moment in rev-vdW-DF2, but r²SCAN+rVV10 has a magnetic state that is 3 meV an atom lower, which isn't used.", "method": "Plane-wave PAW DFT in our DFT code. rev-vdW-DF2 made the structures and vibrations, from starts that learned potentials proposed, and r²SCAN+rVV10, optB88-vdW and RPBE are single points on those structures. optB88-vdW is close kin to rev-vdW-DF2, so their agreement shows little. RPBE has no dispersion, so it binds large fragments too weakly, to the slab and to each other. A star marks what is adsorbed. Energies are electronic, with no zero-point energy unless they say so. PET-MAD ran with D3 dispersion. The slab is Rh100, with its lowest 50 atoms held, in a cell of 1.57 nm² by 27.5 Å, with a dipole correction. Its k-mesh is 2×2 shifted for structures and 3×3 for energies, which are extrapolated from a Gaussian smearing of 0.2 eV. Each energy had a search for lower electronic states. rev-vdW-DF2's also tested for a magnet, and the other methods have spin only where it found one. In a bond or a structure the slab's atoms are marked (s) and the layer's (l), and z is from the slab's highest atom under the layer alone. Atoms count as bonded within 1.22 times the sum of their covalent radii plus 0.1 Å, and hollows of different stacking aren't told apart. Wavenumbers are with the slab held still, so by the reduced mass the stretch of a bond to one of its atoms is too low, by up to about half where that atom is much the lighter. The layer is held still too, so the stretch of a heavy atom's bond to one of its light atoms can be several times too low. The layer's copies are spectators, and whatever the equation names is added to them. Every structure has that same count, which stay whole on the slab but are arranged anew, and its energy is taken against the layer alone, as its own search arranged it, which needn't be the lowest way. What is added can squeeze the spectators into the rest of a small cell, which can cost more than on a wide face at this coverage. Only a metal atom that is added, bare or in a complex, may bond to spectators, and not if one of its ligands is their like. Any other bond to one counts as another species, and so as another step. Whether such a layer would form, or last at a process's temperature, isn't tested here. Each reactant and product is at its lowest found, in a cell of its own with the whole layer. But Rh(C2H4)2(Cp)* was sought by landing the free molecule, so a lower form may lie behind a barrier. A path may pass through such a form, and the values still count from the given one.", "the_layer_alone_in_rev-vdW-DF2": {"copies_by_their_bonds": {"H to 3 Rh": 8}}, "search": "The learned potential PET-MAD began 64 scans, and refined the lowest. DFT tried 2 of its lowest paths, and a lower one may exist. Moves between sites, of the spectators too, are taken to be faster than the step.", "known_errors": ["Against 15 barriers of small molecules on Ru, Rh, Ir and NiAl, derived from measurements (three are those of functionals that match molecular beams, one of them RPBE), the mean absolute error was 0.41 eV (46% of the mean size) in rev-vdW-DF2, 0.50 (55%) in r²SCAN+rVV10, 0.35 (39%) in optB88-vdW and 0.16 (18%) in RPBE. On average rev-vdW-DF2 put the 7 from the gas 0.56 eV (77%) too low, the 5 splittings on the surface 0.29 eV (31%) too low and the 3 recombinations 0.28 eV (22%) too high. In rev-vdW-DF2, 29 differences between them of over 0.2 eV (0.87 on average) were 58% off, and 86% had the right sign. So rev-vdW-DF2 missed our pass mark (0.2 eV and 25%, with differences under 50% off and 85% right in sign). RPBE met it. Trends between faces are barely tested. No measured case had a halogen, a precursor or a large ligand, or was on Mo or a silicide.", "In all 26 whole reactions that were checked against tabulated enthalpies (of metal halides, carbonyls and RuO₄), all four methods put the way from the gaseous precursor to the film too far uphill, by a mean 1.6 to 1.9 eV a molecule (47% to 57% of the mean size). Their spread doesn't show this error, and how it's shared among the steps is unknown.", "That check is of clean faces. Among spectators only two values were checked, water's binding among O on Ru and CO's barrier to burning among O on Rh (with 0.44 of a layer, against the measured 0.5), and the mean absolute error was 0.18 eV (20% of the mean size) in rev-vdW-DF2, 0.33 (37%) in r²SCAN+rVV10, 0.18 (21%) in optB88-vdW and 0.27 (30%) in RPBE. These are too few for a pass.", "A lower arrangement may exist. A fragment that is no step's reactant has seldom had such a start.", "Of 161 random states and tops on covered faces, a search twice as long from another seed found one lower by over 0.1 eV for 29 (18%), by 1.12 eV at most, and only a higher one for 25. It found one for 1 of the 2 that had none.", "In 14 random cases with no spin in the narrower cells, VASP's r²SCAN+rVV10 gave the saddles' heights over their two ends within 0.008 eV of this program's on average (1.0% of their mean size), and 0.04 eV at worst."], "outcome": "The top is a saddle that was converged on DFT's forces, with a negative curvature along its mode. DFT relaxations from its two sides gave the structures before and after it. Those could stop at 0.05 eV/Å, so either may be a shelf and no true minimum. It's the highest point of a path of several stages, not all of which DFT followed.", "top_above_the_reactants_eV": {"covered": {"rev-vdW-DF2": 1.04, "r²SCAN+rVV10": 1.16, "optB88-vdW": 0.98, "RPBE": 0.87, "range": "0.29 eV, 29% of their mean size (0.18 eV without RPBE)"}}, "rates": {"about": "By transition-state theory, at kT/h over the highest in free energy of the top and the two sides, with no tunnelling, diffusion or count of equivalent paths. Where two fragments meet, a constant is per site, and is to be multiplied by both coverages. The adsorbate's atoms vibrate harmonically on a rigid slab, with imaginary modes and those under 50 cm⁻¹ raised to that, which understates the entropy of what is loosely bound. They leave out the layer's own vibrations and the entropy of its arrangements. The products apart have no energy here, so no rise to them is counted.", "°C": [200, 300, 400], "forward": {"rev-vdW-DF2_zero_point_change_to_the_top_eV": -0.02, "rev-vdW-DF2_prefactor_over_the_top_at_300_°C_per_s": "1.6e+13", "log10_rate_constant_per_s": {"rev-vdW-DF2": [2.3, 4.2, 5.6], "r²SCAN+rVV10": [0.9, 3.1, 4.7], "optB88-vdW": [2.9, 4.7, 6.0], "RPBE": [4.1, 5.7, 6.9], "range": [3.2, 2.6, 2.2], "range_without_RPBE": [2.0, 1.6, 1.3]}}}, "in_rev-vdW-DF2": {"apart": {"Rh(C2H4)2(Cp)*": "C to 1 Rh (×5)", "H*": "H to 3 Rh"}, "along_the_path": {"before": {"eV_against_the_top_on_the_structures_mesh": -0.86, "parting_Rh1–C22_Å": 2.19, "forming_C20–H24_Å": 2.66, "bonded": "C to 1 Rh (×4); H to 3 Rh"}, "top": {"eV_against_the_top_on_the_structures_mesh": 0.0, "parting_Rh1–C22_Å": 2.14, "forming_C20–H24_Å": 1.45, "bonded": "C to 1 Rh (×4); H to 1 Rh"}, "after": {"eV_against_the_top_on_the_structures_mesh": -0.19, "parting_Rh1–C22_Å": 2.13, "forming_C20–H24_Å": 1.17, "bonded": "C to 1 Rh (×3); H to 1 Rh"}}, "at_the_top": {"bonds_to_the_slab_Å": {"C14–Rh(s)": [2.32], "C16–Rh(s)": [2.34], "C18–Rh(s)": [2.14], "C20–Rh(s)": [2.38], "H24–Rh(s)": [1.64]}, "own_bonds_Å": {"Rh1–C2": 2.17, "Rh1–C5": 2.19, "C2–C5": 1.4, "Rh1–C8": 2.13, "Rh1–C11": 2.13, "C8–C11": 1.41, "Rh1–C14": 2.25, "Rh1–C16": 2.25, "C14–C16": 1.46, "C16–C18": 1.49, "C18–C20": 1.52, "Rh1–C22": 2.14, "C14–C22": 1.45, "C20–C22": 1.49}, "bader_charge_e": 0.1, "bader_charges_e": {"Rh1": 0.47, "C2": -0.08, "C5": -0.1, "C8": -0.07, "C11": -0.09, "C14": -0.13, "C16": -0.17, "C18": -0.1, "C20": -0.09, "C22": -0.1}, "work_function_eV": {"the_layer_alone": 5.48, "with_it": 4.44}, "wavenumbers_cm-1": "811i 28 35 54 76 80 85 100 122 155 161 192 212 301 304 345 355 398 433 441 481 531 554 626 672 706 749 790 800 802 804 834 852 890 898 908 917 922 937 943 958 977 996 1017 1078 1183 1186 1188 1204 1205 1231 1251 1300 1311 1421 1425 1491 1505 1842 2966 2990 3011 3016 3021 3027 3030 3083 3089 3089 3099 3109 3113", "to_the_nearest_spectators_Å": ["H23–H(l) 3.01", "H15–H(l) 3.22", "H19–H(l) 3.28"], "structure_Å": "Rh1 0.00 0.00 4.29; C2 -1.54 -1.10 5.35; H3 -1.15 -1.48 6.29; H4 -1.92 -1.87 4.67; C5 -1.96 0.23 5.23; H6 -2.66 0.52 4.44; H7 -1.91 0.91 6.08; C8 1.47 -0.55 5.73; H9 2.46 -0.60 5.26; H10 1.17 -1.46 6.25; C11 0.92 0.69 6.09; H12 0.20 0.75 6.91; H13 1.47 1.62 5.89; C14 0.58 -0.91 2.32; H15 0.77 -1.97 2.48; C16 -0.74 -0.30 2.18; H17 -1.70 -0.82 2.23; C18 -0.59 1.18 2.06; H19 -1.33 1.83 2.55; C20 0.87 1.46 2.33; H21 1.05 2.31 3.00; C22 1.47 0.16 2.74; H23 2.54 0.03 2.91; H24 1.75 2.23 1.46; Rh(s) 0.08 -0.87 0.06; Rh(s) -1.23 1.51 0.04; Rh(s) 1.44 1.53 0.01; H(l) 4.15 -1.60 0.96; H(l) 2.79 -3.97 0.96; H(l) -3.92 3.06 0.95"}}, "notes": ["Some of the clean face's values are from a cell of another width.", "The clean face's top is no saddle.", "The two faces' tops are bound in unlike ways, so their difference includes a change of path."], "doubts": ["Some of these results are doubtful; see the notes after them."], "notes_on_the_results": {"doubts": ["Past the top the new bond has formed, but the products are still joined. DFT didn't follow the rest of the way, so the barrier may be too low."]}, "run_times": ["a search for a fragment's layers with the learned potential PET-MAD (137 atoms): 1,607 s on 16 vCPUs (AMD EPYC).", "anneals by molecular dynamics, and relaxations with a learned potential, and not DFT (108 atoms): 67 s on one shared H100.", "relaxations with a learned potential, and not DFT (108 atoms): 1 s on one shared H100.", "rev-vdW-DF2 relaxation of a slab in our DFT code, 4 runs (108 atoms): 54 to 100 s each on 16 vCPUs (AMD EPYC, Intel Xeon).", "rev-vdW-DF2 single point on a slab in our DFT code, with a search for lower electronic states, 4 runs (108 to 132 atoms): 49 to 1,003 s each on 16 vCPUs (AMD EPYC).", "a search for a fragment's poses with the learned potential PET-MAD (123 atoms): 1,338 s on 16 vCPUs (AMD EPYC).", "a search for a step's saddles with the learned potential PET-MAD, 2 runs (124 to 132 atoms): 7,664 to 7,949 s each on 16 vCPUs (AMD EPYC, Intel Xeon).", "a search for a fragment's poses among spectators with the learned potential PET-MAD (131 atoms): 418 s on 16 vCPUs (Intel Xeon).", "rev-vdW-DF2 search for a saddle and its ends in our DFT code, with the learned potential PET-MAD choosing the steps (132 atoms): 5,273 s on 16 vCPUs (Intel Xeon).", "r²SCAN+rVV10 single point on a slab in our DFT code, with a search for lower electronic states, 2 runs (108 to 132 atoms): 271 to 677 s each on 16 vCPUs (AMD EPYC, Intel Xeon).", "optB88-vdW single point on a slab in our DFT code, with a search for lower electronic states, 2 runs (108 to 132 atoms): 90 to 201 s each on 16 vCPUs (AMD EPYC).", "RPBE single point on a slab in our DFT code, with a search for lower electronic states, 2 runs (108 to 132 atoms): 100 to 109 s each on 16 vCPUs (AMD EPYC).", "rev-vdW-DF2 force constants of an adsorbate by finite differences in our DFT code, 4 runs (132 atoms): 1,372 to 5,598 s each on 16 vCPUs (AMD EPYC, Intel Xeon)."]}